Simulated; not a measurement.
{"formula": "CdSnAs2", "space_group": "I-42d", "property": "dilute substitutional solute", "of": {"solute": "Cu"}, "method": {"name": "r²SCAN+rVV10 supercell, relaxed in a fixed cell and corrected for its strain", "program": "dft", "known_error": "In pure non-magnetic metals, plain r²SCAN missed 22 measured heats of solution by 0.13 eV on average and up to 0.5, 32 changes of volume by 0.6 Å³ and up to 3.8, with transition metals' the worst, and 18 bindings with a vacancy by 0.07 eV and up to 0.2, and all three heats at saturation were 0.3 to 0.7 eV too high; no compound was checked."}, "notes": ["One atom of Cu took the place of one of Cd or Sn or As in a supercell of 48 atoms that repeats every 11.4 Å, and the atoms were relaxed in the fixed cell. Each of three unlike sites was calculated.", "The values leave out spin–orbit coupling."], "caution": "Some of these results are doubtful; see the notes after them.", "values": {"replaces": "Cd", "heat_of_solution_from_its_element_eV": 0.41, "chemical_potential_of_the_replaced_atom_for_that_heat_from_its_element_eV": -0.52, "heat_of_solution_at_saturation_eV": 0.48, "change_of_volume_Å3_per_solute_atom": -19.0}, "structure": {"cell": {"a": 6.116, "c": 11.964}, "sites": [["Cd", "4a", 0, 0, 0], ["Sn", "4b", 0, 0, 0.5], ["As", "8d", 0.2541, 0.25, 0.125]], "relaxed_in": "r²SCAN+rVV10", "starting_structure": "a calculated one from the Materials Project"}, "ground_state": {"method": "r²SCAN+rVV10", "program": "dft", "energy_above_hull_meV_per_atom": 0, "magnetic_order": "none"}, "notes_on_the_results": {"notes": ["Its heat of solution on Cd is 0.41 eV, counted from fcc Cu (space group Fm-3m). That is for the growth of the host that favours the solute most, with a chemical potential, counted from the element at 0 K, of −0.52 eV for Cd, in equilibrium with solid SnAs from the Materials Project and solid SnAs₃ (structure by analogy). The heat would be 1.66 eV on Sn and 1.77 eV on As, in the growth that favours each. So those differences needn't be site preferences. The Cu prefers the site of Cd to that of Sn by 1.44 eV where the host is grown poorest in Cd, the site of Cd to that of Sn by 1.14 eV where it is poorest in Sn, and the site of Cd to that of As by 0.86 eV where it is poorest in As. At saturation the heat on Cd is 0.48 eV, with chemical potentials, counted from the elements at 0 K, of 0.00 eV for Cu and −0.44 eV for Cd, in equilibrium with elemental As, elemental Cu and solid CuSn₂As₃ from Alexandria. That heat depends on how stable solid CuSn₂As₃ really is, for which only a predicted structure was used. The higher the heat at saturation, the less dissolves.", "With the Cu on Cd, relaxing moves the nearest atoms: 4 As by 0.24 Å inwards. The Cu stays on the site, and as nearest neighbours has 4 As at 2.40 Å. By the cell's stress and the host's bulk modulus, each atom of Cu would shrink the crystal by 19.0 Å³, or 68% of a mean atom's volume. For the fixed cell's strain, 0.03 eV has been taken off its energy there. For a large misfit, larger cells changed the heats by up to 0.2 eV in our three tests, and may change them by more. The Cu has next to no moment.", "On Sn the Cu would change the volume by −21.3 Å³, and has 4 As at 2.37 Å. On As it would change the volume by −5.3 Å³, and has 2 Sn at 2.48 Å and 2 Cd at 2.75 Å.", "No site between the atoms was calculated. Each cell was relaxed again after the Cu had been pushed 0.3 Å off its place, so that no symmetry could hold it. That gained no more than 0.02 eV. A lower form may still have been missed. Zero-point motion and the entropy of vibrations are left out.", "Only the neutral solute was calculated. The host's bands only touch or overlap slightly, so the real crystal may have a gap, and a charged solute may then cost less.", "The remaining notes are on the crystal's structure and ground state.", "The ground state's bands, in r²SCAN+rVV10, touch or overlap only slightly, and that functional can close a real gap."]}, "run_times": {"this_property": ["Choice of a supercell: 3 s on 16 vCPUs (AMD EPYC).", "r²SCAN+rVV10 single point (8 atoms, 720 k-points): 41 s on 16 vCPUs (AMD EPYC).", "r²SCAN+rVV10 single point, 8 runs: from 35 s (8 atoms, 720 k-points) to 4.3 min (48 atoms, 120 k-points) on 16 vCPUs (AMD EPYC), summing to 17 min.", "r²SCAN+rVV10 relaxation in a fixed cell, 9 runs (48 atoms, 12 k-points): from 48 s (4 steps) to 76 s (6 steps) on 16 vCPUs (AMD EPYC), summing to 8.7 min.", "Together these used 7.1 vCPU-hours.", "Its runs, timed or not, include those on the perfect crystal, but not any shared ones behind its elements' energies and its competing phases."]}}